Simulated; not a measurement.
{"material": "amorphous SiO₂/largely crystalline HfO₂ with an oxide layer of Gd, at 3.6×10¹⁴ cations/cm²", "family": "thinner and thicker dipole layers between amorphous silica and largely crystalline hafnia", "design": {"dopant": "Gd", "codopant": null, "share": 50, "cations": 4}, "added_cations_1e14_per_cm2": {"Gd": 3.63}, "method": "Learned potentials made this structure. NEP89 quenched the two films, and PET-MAD relaxed them, and then, with every mass set to 25 u, melted the middle of the stack at 5000 K, held it at 3200 K for 4.5 ps, cooled it to 1400 K in 9 ps and then to 100 K, and relaxed it. r²SCAN in VASP at 420 eV (PAW, Γ point, dipole correction) then relaxed it for up to 12 steps, towards 0.12 eV/Å. Atoms tagged 0 stayed where the potentials put them, and those tagged 2 moved as one body. A threshold shift is the vacuum step of a blank, which is the same stack with a layer of HfO₂, less this stack's. The learned potential is poor for open 4f shells, so it melted Y in place of Gd, and only the DFT relaxation tells the two apart. There Gd is trivalent, with its 4f electrons held in the core, so their levels are left out of the gap. Our DFT code has no PAW file of Eu, Gd or Yb with 4f in the core, so VASP calculated these cells. The undoped ones are our DFT code's. The blank's layer has as many cations as this one. What HSE06 adds to the blank is taken from a blank with eight. No cell was tested for whether bonds still join the silica to the hafnia.", "check_against_measurements": "At this dose the method failed its check. With La, Al and Y, mean shifts from the blank were 0.165 V off, where predicting no shift gives 0.166, though the three came out in the measured order. From the stack with no layer, which wasn't the check's zero, they were 0.05 V off. The measured values were interpolated or scaled from other doses, and the other elements and quantities are unchecked at this one. Measured with Gd alone, in other stacks: about −0.35 V from a cap of unknown dose, though +0.11 V without the gate's silicon overlayer (Caraveo-Frescas et al., Applied Physics Letters, 2012).", "limits": "There is no silicon channel, gate metal or fixed charge, and the layer was put at the interface by hand. The potentials have no explicit long-range electrostatics. PET-MAD's energies favour large dipoles more than r²SCAN's do, so it probably exaggerates differences between layers. The slab's free faces can set its gap. The melt's height is fixed by an assumed volume for each oxide, which the added thickness mostly repeats.", "note": "This is one small glass. Its step scatters from glass to glass by 0.6 to 1.2 V, depending on the layer, so only the mean of many is a prediction. A state's shares are of its weight inside VASP's PAW spheres, and another division would give other shares.", "zero_of_the_shifts": "The blank only adds HfO₂ to HfO₂, which should shift nothing, yet its vacuum step lies 0.21 ± 0.05 V from that of the stack with no layer, for an unknown cause. So the zero of these shifts is unsure by about that much, and those from the blank were mostly more negative than the measured ones.", "threshold_shift_of_all_cells_V": {"mean": -0.266, "standard_error": 0.08, "cells": 127, "mean_from_the_stack_with_no_layer": -0.051}, "r2SCAN": {"vacuum_step_hafnia_less_silica_eV": -2.058, "slab_gap_eV": 3.883, "highest_filled_state_shares": {"O": 0.93, "Si": 0.0, "Hf": 0.05, "Gd": 0.02}, "lowest_empty_state_shares": {"O": 0.14, "Si": 0.0, "Hf": 0.86, "Gd": 0.0}, "threshold_shift_V": 0.215, "largest_force_left_eV_per_angstrom": 0.315, "dopants": {"Gd": {"effective_coordination_number": 4.67, "oxygen_bond_angstrom": 2.271, "share_of_its_oxygens_on_Si": 0.44, "share_of_its_oxygens_on_Hf": 0.61}}, "Si_O_Si_bridges": 44, "oxygens_on_one_Si": 8, "O_O_bonds": 0}, "structure_from_the_learned_potentials": {"cell_angstrom": [10.5, 10.5, 28.0], "elements": "O Si O Si O O O Si Si Si Si O O O O O O O Si O O O O O O O O Si Si O O O Si Si Si Si O O O O O Si O Si Si O O Si O O O Si Si Si O O Si O O O O O O O O O O Si Si O O Si O O O Hf Hf O O O O Hf Hf O O Hf O O O Hf Hf O Hf O O O O O O Hf Hf Hf O Hf Hf O O O O O O O O O Hf Hf Hf O O O O Hf Hf O O O Hf O O Hf O Hf Hf O Hf O O O O Hf O O O O Gd Gd O O O Gd O O Gd O", "tags": "0001110010001000011100110010001011000011000011100001111111001111101111101221112211222212211111211122221112111111111222212222221111212121221222221111111111", "positions_angstrom": [[5.39, 8.342, 5.86], [2.246, 3.444, 5.944], [2.34, 6.485, 7.928], [2.224, 7.91, 13.445], [9.646, 4.988, 11.529], [3.412, 0.039, 10.698], [1.194, 2.421, 5.226], [0.856, 8.887, 6.442], [7.326, 3.908, 9.987], [4.861, 2.137, 6.558], [2.404, 6.354, 6.299], [0.125, 1.775, 7.551], [9.907, 9.013, 10.282], [1.341, 10.381, 6.005], [5.27, 7.155, 8.175], [6.27, 3.005, 6.57], [5.158, 4.375, 8.418], [3.482, 3.398, 10.067], [2.133, 1.013, 11.007], [7.86, 3.413, 12.941], [3.773, 2.955, 5.651], [7.704, 4.504, 8.454], [8.082, 2.071, 15.212], [9.06, 4.507, 15.356], [3.962, 6.274, 5.93], [1.108, 8.76, 8.04], [2.53, 8.101, 10.065], [6.443, 4.4, 7.423], [5.823, 9.786, 6.473], [7.312, 9.922, 5.884], [7.851, 10.368, 10.754], [1.628, 7.661, 5.704], [9.17, 3.4, 11.937], [7.758, 9.919, 12.34], [0.986, 2.712, 8.531], [5.941, 8.342, 9.031], [6.418, 5.698, 6.431], [5.719, 9.681, 8.102], [1.077, 0.006, 11.701], [2.834, 6.678, 14.323], [4.353, 1.982, 8.109], [0.433, 1.247, 6.048], [5.031, 0.62, 6.0], [8.786, 10.09, 6.437], [0.102, 9.244, 11.743], [5.114, 8.524, 10.417], [3.4, 8.519, 12.478], [1.553, 7.498, 8.941], [9.752, 8.802, 6.174], [9.444, 0.815, 5.585], [1.853, 4.984, 5.608], [2.894, 3.707, 11.522], [0.347, 5.05, 10.354], [3.626, 8.935, 10.918], [10.315, 2.65, 12.718], [2.502, 2.201, 12.052], [7.154, 2.196, 13.85], [6.134, 2.755, 10.017], [0.121, 3.906, 9.178], [8.699, 10.322, 8.053], [7.548, 8.241, 9.273], [8.561, 2.952, 10.51], [6.974, 5.166, 10.932], [0.451, 6.525, 9.676], [1.504, 1.67, 9.672], [2.088, 3.343, 7.542], [1.651, 4.704, 11.235], [8.527, 9.54, 9.513], [4.764, 3.057, 9.224], [7.13, 0.734, 13.095], [7.222, 8.433, 12.585], [5.295, 6.881, 6.573], [5.777, 0.652, 18.802], [7.838, 0.648, 22.77], [7.51, 9.398, 20.956], [5.401, 5.954, 18.485], [7.298, 0.698, 16.953], [8.184, 9.557, 18.085], [10.278, 0.653, 22.719], [4.981, 9.404, 20.76], [1.635, 8.828, 14.664], [2.229, 3.985, 17.256], [1.147, 4.148, 21.245], [2.587, 4.147, 22.772], [5.028, 7.653, 22.718], [8.983, 5.898, 22.345], [6.343, 5.519, 14.421], [7.838, 4.148, 22.774], [2.26, 2.398, 20.958], [9.925, 2.71, 18.727], [7.763, 8.002, 16.748], [6.101, 4.154, 19.206], [7.237, 4.274, 15.804], [0.844, 7.952, 12.431], [2.588, 0.647, 22.771], [8.295, 10.02, 15.64], [0.492, 9.285, 16.958], [8.584, 1.502, 18.136], [7.51, 2.399, 20.958], [3.732, 5.897, 22.346], [3.733, 9.396, 22.345], [6.397, 4.15, 21.247], [0.616, 0.764, 15.384], [10.381, 5.88, 18.62], [10.013, 9.179, 18.717], [2.26, 9.398, 20.957], [1.096, 4.141, 19.157], [6.211, 7.728, 19.132], [0.924, 7.688, 19.159], [4.014, 7.333, 17.859], [3.128, 2.086, 17.802], [9.039, 4.408, 18.4], [5.84, 2.947, 14.419], [2.25, 3.77, 15.304], [5.015, 2.579, 18.496], [1.146, 0.648, 21.246], [8.984, 2.399, 22.347], [10.278, 4.153, 22.716], [10.232, 2.405, 20.761], [1.272, 5.82, 17.137], [7.838, 7.648, 22.771], [1.148, 7.648, 21.243], [8.983, 9.398, 22.346], [2.587, 7.647, 22.77], [10.232, 9.407, 20.76], [10.231, 5.907, 20.76], [4.891, 9.208, 18.4], [0.695, 0.561, 18.977], [9.159, 7.701, 15.353], [10.085, 9.472, 14.994], [2.26, 5.897, 20.957], [1.654, 0.671, 17.18], [6.397, 7.648, 21.246], [3.125, 9.788, 17.477], [6.397, 0.648, 21.245], [6.786, 6.039, 17.005], [7.51, 5.897, 20.959], [10.279, 7.653, 22.716], [6.029, 9.316, 16.789], [3.733, 2.397, 22.347], [4.982, 2.404, 20.763], [5.028, 4.152, 22.718], [5.028, 0.65, 22.718], [4.981, 5.907, 20.762], [2.232, 7.755, 16.626], [4.156, 4.704, 14.42], [0.626, 2.609, 17.12], [6.289, 2.584, 17.004], [4.166, 4.506, 17.537], [7.445, 6.216, 12.691], [9.1, 7.327, 18.132], [9.424, 9.735, 12.853], [0.018, 2.886, 14.868], [3.944, 4.432, 12.442]]}, "structure_after_r2SCAN": {"cell_angstrom": [10.5, 10.5, 28.0], "elements": "O Si O Si O O O Si Si Si Si O O O O O O O Si O O O O O O O O Si Si O O O Si Si Si Si O O O O O Si O Si Si O O Si O O O Si Si Si O O Si O O O O O O O O O O Si Si O O Si O O O Hf Hf O O O O Hf Hf O O Hf O O O Hf Hf O Hf O O O O O O Hf Hf Hf O Hf Hf O O O O O O O O O Hf Hf Hf O O O O Hf Hf O O O Hf O O Hf O Hf Hf O Hf O O O O Hf O O O O Gd Gd O O O Gd O O Gd O", "tags": "0001110010001000011100110010001011000011000011100001111111001111101111101221112211222212211111211122221112111111111222212222221111212121221222221111111111", "positions_angstrom": [[5.39, 8.342, 5.86], [2.246, 3.444, 5.944], [2.34, 6.485, 7.928], [2.194, 8.055, 13.397], [9.613, 5.027, 11.475], [3.44, 0.103, 10.664], [1.194, 2.421, 5.226], [0.856, 8.887, 6.442], [7.284, 3.941, 9.976], [4.861, 2.137, 6.558], [2.404, 6.354, 6.299], [0.125, 1.775, 7.551], [9.897, 9.057, 10.267], [1.341, 10.381, 6.005], [5.27, 7.155, 8.175], [6.27, 3.005, 6.57], [5.158, 4.375, 8.418], [3.457, 3.437, 10.048], [2.16, 1.064, 11.004], [7.848, 3.509, 12.862], [3.773, 2.955, 5.651], [7.704, 4.504, 8.454], [8.006, 2.349, 15.152], [9.113, 4.802, 15.065], [3.962, 6.274, 5.93], [1.108, 8.76, 8.04], [2.538, 8.133, 10.044], [6.443, 4.4, 7.423], [5.823, 9.786, 6.473], [7.312, 9.922, 5.884], [7.829, 10.423, 10.718], [1.628, 7.661, 5.704], [9.137, 3.43, 11.851], [7.766, 10.014, 12.314], [0.986, 2.712, 8.531], [5.941, 8.342, 9.031], [6.418, 5.698, 6.431], [5.719, 9.681, 8.102], [1.112, 0.042, 11.684], [2.806, 6.885, 14.35], [4.353, 1.982, 8.109], [0.433, 1.247, 6.048], [5.031, 0.62, 6.0], [8.786, 10.09, 6.437], [0.106, 9.309, 11.706], [5.116, 8.555, 10.407], [3.39, 8.629, 12.444], [1.553, 7.498, 8.941], [9.752, 8.802, 6.174], [9.444, 0.815, 5.585], [1.853, 4.984, 5.608], [2.879, 3.776, 11.498], [0.325, 5.076, 10.318], [3.63, 8.994, 10.879], [10.307, 2.675, 12.579], [2.512, 2.267, 12.047], [7.083, 2.339, 13.766], [6.094, 2.788, 10.054], [0.121, 3.906, 9.178], [8.699, 10.322, 8.053], [7.549, 8.249, 9.274], [8.526, 2.97, 10.446], [6.958, 5.225, 10.895], [0.423, 6.552, 9.652], [1.513, 1.693, 9.672], [2.088, 3.343, 7.542], [1.612, 4.741, 11.217], [8.512, 9.566, 9.505], [4.741, 3.064, 9.225], [7.167, 0.848, 13.058], [7.267, 8.518, 12.586], [5.295, 6.881, 6.573], [5.762, 1.005, 18.67], [7.784, 1.003, 22.587], [7.456, 9.753, 20.774], [5.395, 6.3, 18.314], [7.268, 1.011, 16.805], [8.187, 9.918, 17.944], [10.225, 1.008, 22.536], [4.928, 9.76, 20.578], [1.579, 9.076, 14.52], [2.192, 4.3, 17.153], [1.094, 4.503, 21.062], [2.534, 4.502, 22.589], [4.975, 8.008, 22.536], [8.93, 6.253, 22.162], [6.442, 5.583, 14.362], [7.784, 4.503, 22.591], [2.207, 2.753, 20.775], [9.901, 3.022, 18.544], [7.755, 8.353, 16.65], [6.068, 4.506, 19.038], [7.384, 4.548, 15.785], [0.836, 7.998, 12.368], [2.534, 1.002, 22.589], [8.29, 10.32, 15.516], [0.506, 9.65, 16.851], [8.534, 1.867, 17.981], [7.456, 2.754, 20.775], [3.679, 6.252, 22.164], [3.68, 9.752, 22.162], [6.344, 4.505, 21.064], [0.673, 1.052, 15.26], [10.32, 6.215, 18.449], [10.0, 9.513, 18.567], [2.206, 9.753, 20.774], [1.031, 4.486, 19.004], [6.201, 8.07, 18.97], [0.908, 8.012, 18.979], [4.019, 7.694, 17.748], [3.104, 2.436, 17.704], [9.03, 4.718, 18.052], [5.692, 2.973, 14.231], [2.248, 4.007, 15.217], [4.996, 2.917, 18.342], [1.093, 1.003, 21.063], [8.93, 2.754, 22.164], [10.225, 4.508, 22.533], [10.179, 2.76, 20.578], [1.212, 6.102, 17.003], [7.785, 8.003, 22.588], [1.094, 8.003, 21.061], [8.93, 9.753, 22.163], [2.534, 8.002, 22.587], [10.178, 9.762, 20.577], [10.178, 6.262, 20.577], [4.874, 9.553, 18.261], [0.664, 0.922, 18.84], [9.236, 8.015, 15.378], [10.095, 9.787, 14.914], [2.206, 6.252, 20.774], [1.665, 0.997, 17.061], [6.344, 8.003, 21.063], [3.135, 10.148, 17.36], [6.343, 1.003, 21.062], [6.799, 6.378, 16.869], [7.457, 6.252, 20.776], [10.225, 8.008, 22.533], [6.016, 9.67, 16.664], [3.679, 2.752, 22.164], [4.929, 2.759, 20.58], [4.974, 4.507, 22.535], [4.975, 1.005, 22.535], [4.928, 6.262, 20.579], [2.203, 8.042, 16.523], [4.237, 4.818, 14.394], [0.62, 2.906, 16.984], [6.253, 2.925, 16.862], [4.119, 4.869, 17.386], [7.619, 6.266, 12.634], [9.046, 7.682, 18.082], [9.442, 9.855, 12.8], [0.15, 3.178, 14.676], [3.883, 4.575, 12.403]]}, "run_times": ["melt and quench of 2 cells with the learned potential PET-MAD, 64 runs (154 atoms): 1,945 to 4,539 s each on 4 vCPUs (AMD EPYC, Intel Xeon).", "r²SCAN relaxation in VASP, 128 runs (154 atoms): 628 to 22,147 s each on 16 vCPUs (AMD EPYC, Intel Xeon).", "HSE06 single point in VASP, 4 runs (154 atoms): 990 to 1,889 s each on 16 vCPUs (AMD EPYC)."]}